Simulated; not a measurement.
{"formula": "Pd2TaAl", "space_group": "P4/mmm", "property": "plasma frequency and Fermi velocity", "method": {"name": "r²SCAN", "program": "The DFT code and BoltzTraP2 26.3.1", "known_error": "In our tests on 28 metals, its plasma frequencies missed the measured ones by 13% in the median and were mostly too high, most of all in the magnets Fe and FeSn, at 1.7 and 2.6 times the measured."}, "notes": ["BoltzTraP2 interpolated the bands from 765 irreducible k-points. The sums over the Fermi surface are at 300 K, without spin–orbit coupling. The plasma frequency is Drude's, unscreened. All electrons are taken to have one mean free path λ, which isn't calculated. Correlations that make electrons heavier are left out."], "structure": {"cell": {"a": 2.886, "c": 7.234}, "sites": [["Pd", "2g", 0, 0, 0.2779], ["Ta", "1c", 0.5, 0.5, 0], ["Al", "1d", 0.5, 0.5, 0.5]], "relaxed_in": "r²SCAN", "starting_structure": "a calculated one from the Alexandria database"}, "values": {"plasma_frequency_eV": 6.28, "rms_fermi_velocity_1e5_m_per_s": 6.53, "resistivity_times_mean_free_path_1e-16_ohm_m2": 8.54, "lowest_plasma_frequency_eV": 5.64, "highest_plasma_frequency_eV": 6.57, "resistivity_times_mean_free_path_along_best_axis_1e-16_ohm_m2": 7.57, "resistivity_times_mean_free_path_along_worst_axis_1e-16_ohm_m2": 11.5}, "ground_state": {"method": "r²SCAN", "program": "dft", "energy_above_hull_meV_per_atom": 64, "magnetic_order": "none"}, "notes_on_the_results": {"notes": ["The plasma frequency is 6.57 eV in the ab plane and 5.64 along c, with a root mean square of 6.28. On their own k-mesh, these sums have 0.53 states per eV and atom at the Fermi level.", "The resistivity times λ is 7.57 × 10⁻¹⁶ Ω m² in the ab plane and 11.5 along c, with a harmonic mean of 8.54."]}, "run_times": {"this_property": ["r²SCAN single point with band energies, 5 runs (4 atoms, 726 k-points): from 8 s (bands at 126 k-points) to 12 s (bands at 765 k-points) on 4 vCPUs (AMD EPYC), summing to 50 s.", "BoltzTraP2, band interpolation and Boltzmann transport, 3 runs (4 atoms, 5 bands): from 13 s (126 irreducible k-points) to 17 s (315 irreducible k-points) on 4 vCPUs (AMD EPYC), summing to 46 s.", "Together these used 6.4 vCPU-minutes."]}}